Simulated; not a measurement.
{"formula": "Sm3OsO7", "space_group": "Cmcm", "property": "altermagnetism and spin splitting", "method": {"name": "r²SCAN", "program": "our DFT code", "known_error": "Its classing of a given order agreed with a second analysis for all 137 antiferromagnets in our tests, so it is as sure as the calculated order and structure."}, "notes": ["The class leaves out the moments of the 4f electrons that are held in the core, and so holds only while those have no order of their own.", "The values leave out spin–orbit coupling.", "The remaining notes are on the crystal's structure and ground state.", "Sm is calculated as trivalent, with its 4f electrons held in the core, so their moment and levels are left out. Its PAW file is pslibrary's, regenerated with an added f projector that was set by agreement with VASP.", "Sm's empty 4f level may really lie below the conduction band, and narrow the gap.", "With spin–orbit coupling a gap in r²SCAN is usually too narrow, so it needn't be nearer the real one than the gap without.", "The ground state's values with spin–orbit coupling are our DFT code's without it, plus the changes that VASP finds in r²SCAN, since our DFT code can't add it with our PAW files that hold 4f electrons in the core.", "The magnetic orders were compared without spin–orbit coupling, which is strong on Os, and can change which is lowest.", "r²SCAN can choose the wrong magnetic order, or give one to a crystal that really has none."], "caution": "The crystal's structure or ground state is in some doubt; see the notes after the results.", "structure": {"cell": {"a": 10.755, "b": 7.398, "c": 7.473}, "sites": [["Sm", "4a", 0, 0, 0], ["Sm", "8g", 0.2252, 0.3, 0.25], ["Os", "4b", 0, 0.5, 0], ["O", "4c", 0, 0.424, 0.25], ["O", "8g", 0.1321, 0.0251, 0.25], ["O", "16h", 0.126, 0.3114, 0.5367]], "relaxed_in": "r²SCAN", "starting_structure": "a measured one from the Crystallography Open Database"}, "values": {"is_altermagnet_without_4f_moments": false, "largest_spin_moment_within_a_sphere_without_4f_moments_μB": 1.31, "best_other_order_less_best_altermagnet_meV_per_magnetic_atom": -3.2}, "ground_state": {"method": "r²SCAN", "program": "our DFT code", "energy_above_hull_meV_per_atom": 5, "magnetic_order_without_4f_moments": "antiferromagnetic"}, "notes_on_the_results": {"notes": ["In the calculated order, spins are opposed in all of the Os–Os pairs at 3.74 Å. The real crystal's pattern can be another.", "It isn't an altermagnet, since a translation takes one spin's atoms to the other's, which makes the two spins' bands the same at every k-point. Of the orders that were searched, the best altermagnet lies 3.2 meV per Os higher. That compares the best order of each sort on the structure and k-points of the search's rougher runs, and so leaves out what each gains by relaxing.", "The remaining notes are on the crystal's structure and ground state.", "The crystal lies 5 meV per atom above another structure of this formula, in space group Pna2_1.", "The ground state's band edges weren't searched for again with spin–orbit coupling, so its gap with that may be too wide.", "Without a U, the gap in r²SCAN of a compound with moments on an open d shell can be several times too narrow."]}}